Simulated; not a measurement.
{"formula": "C14H14O3", "space_group": "P-1", "property": "orbital make-up of the electronic states", "method": {"name": "r²SCAN+rVV10, with Löwdin's projections of the states", "program": "our DFT code", "known_error": "In our tests on 61 crystals, our DFT code and VASP agreed within 0.05 eV on a centre and 1 point on a share nine times in ten, but another choice of orbitals often changes a share by 10 to 60% of itself, and typically moves a centre by 0.1 eV, or by 0.3 for an early metal's d and 0.7 for a metal's p."}, "notes": ["Our DFT code projects the states on free atoms' orbitals, made orthogonal by Löwdin's method, and our own script averages over energy, so counts and shares are approximate.", "A shell's centre is the mean energy of the middle 80% of its filled states, over all its element's atoms, and its marks are the means around their 10% and 90% points. Its count includes its share of the bonds, so a formally empty shell has one too.", "What a shell has below the lowest energy that is counted, as in the 2s bands of N, O and F, is left out, so its count can be short.", "Energies are from the valence-band top, and states are counted down to −12 eV. A shell may have gaps between its marks, so its centre is a mean and needn't be a level. Weight in a distant band can pull a mark far out, and the centre too.", "The shares of the highest filled and the lowest empty state are means over any states that are degenerate with them. Those within 0.3 eV can differ, since a flatter band nearby can outweigh that state.", "The rest of the states lies in shells that aren't named, such as most elements' outer s, or in no orbital, as between the atoms.", "The remaining notes are on the crystal's structure and ground state.", "In a crystal of molecules, the gap in r²SCAN+rVV10 was typically 35 to 45% narrower than by G₀W₀ in our tests."], "values": {"filled_shells": {"C 2p": {"electrons_per_atom": 2.7, "centre_eV": -5.0, "lower_mark_eV": -9.0, "upper_mark_eV": -1.5}, "H 1s": {"electrons_per_atom": 0.7, "centre_eV": -5.27, "lower_mark_eV": -9.6, "upper_mark_eV": -2.4}, "O 2p": {"electrons_per_atom": 4.5, "centre_eV": -3.94, "lower_mark_eV": -8.0, "upper_mark_eV": -0.8}}, "shares_within_0.3_eV_of_the_valence_band_top_percent": {"C 2p": 76, "O 2p": 15, "H 1s": 7, "the rest": 2}, "shares_within_0.3_eV_of_the_conduction_band_bottom_percent": {"C 2p": 77, "O 2p": 13, "H 1s": 6, "the rest": 4}, "shares_of_the_highest_filled_state_percent": {"C 2p": 83, "O 2p": 8, "H 1s": 7, "the rest": 1}, "shares_of_the_lowest_empty_state_percent": {"C 2p": 77, "O 2p": 13, "H 1s": 6, "the rest": 4}}, "structure": {"cell": {"a": 7.667, "b": 8.365, "c": 9.407, "alpha": 110.14, "beta": 107.13, "gamma": 96.94}, "sites": [["C", "2i", 0.0043, 0.3558, 0.2376], ["C", "2i", 0.0292, 0.0548, 0.2259], ["C", "2i", 0.0638, 0.8189, 0.8191], ["C", "2i", 0.0375, 0.284, 0.8701], ["C", "2i", 0.0765, 0.1137, 0.8677], ["C", "2i", 0.199, 0.4599, 0.3522], ["C", "2i", 0.212, 0.1152, 0.3639], ["C", "2i", 0.2128, 0.2668, 0.5154], ["C", "2i", 0.254, 0.9189, 0.9463], ["C", "2i", 0.2525, 0.1083, 0.9804], ["C", "2i", 0.2619, 0.4511, 0.5198], ["C", "2i", 0.3328, 0.0397, 0.5811], ["C", "2i", 0.3416, 0.2299, 0.6482], ["C", "2i", 0.4552, 0.3392, 0.7973], ["H", "2i", 0.1028, 0.7069, 0.1283], ["H", "2i", 0.1432, 0.3903, 0.9774], ["H", "2i", 0.089, 0.5741, 0.8136], ["H", "2i", 0.0693, 0.2392, 0.517], ["H", "2i", 0.045, 0.3024, 0.7626], ["H", "2i", 0.215, 0.5981, 0.3711], ["H", "2i", 0.2829, 0.8963, 0.0579], ["H", "2i", 0.2966, 0.4133, 0.2918], ["H", "2i", 0.1997, 0.5369, 0.5966], ["H", "2i", 0.3301, 0.1534, 0.329], ["H", "2i", 0.3665, 0.8862, 0.9002], ["H", "2i", 0.414, 0.5057, 0.5783], ["H", "2i", 0.4607, 0.7125, 0.1226], ["H", "2i", 0.5312, 0.5202, 0.1575], ["O", "2i", 0.2482, 0.9744, 0.4169], ["O", "2i", 0.3772, 0.2366, 0.085], ["O", "2i", 0.3863, 0.9466, 0.6496]], "relaxed_in": "r²SCAN+rVV10", "starting_structure": "a measured one from the Crystallography Open Database"}, "ground_state": {"method": "r²SCAN+rVV10", "program": "our DFT code", "energy_above_hull_meV_per_atom": 206, "magnetic_order": "none"}, "notes_on_the_results": {"notes": ["The remaining notes are on the crystal's structure and ground state.", "Its volume ends 8% smaller than in the measured structure from which it began. The calculation leaves out thermal and zero-point expansion."]}, "run_times": {"this_property": ["Our DFT code, r²SCAN+rVV10 single point with density of states (62 atoms, 48 k-points, 448-point k-mesh for the density of states): 3.7 min on 16 vCPUs (Intel Xeon)."]}}